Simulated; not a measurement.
{"material": "amorphous Si₇₄Ti₁₅B₁₁ oxide", "family": "silicate glasses and oxynitrides", "design": {"base": "Si", "second": "Ti", "second_percent": 15, "third": "B", "third_percent": 11, "fourth": null, "fourth_percent": 0, "nitrogen": 0}, "nominal_atomic_percent": {"B": 3.74, "O": 66.04, "Si": 25.13, "Ti": 5.09}, "method": "One cell of this glass, which learned potentials quenched from the melt and DFT then relaxed. One cell's values scatter about the glass's. Springs kept the hot anions from pairing. So fast a quench leaves more disorder than a real glass has, and the composition may really crystallise or unmix. VASP then calculated the cells in r²SCAN+rVV10 at one k-point, without spin. A cell counts as relaxed if no force is over 0.15 eV/Å. A learned potential proposes how the ions follow a strain or a field, and directions in which it slides are pinned. That can leave one cell's modulus a fifth too high. The moduli are Voigt's averages, an upper bound. Neighbours are counted within 1.32 times the cation's usual distance to its three nearest anions, and their means are over the cations. The mean bond length averages each kind of bond's median. The formation energy is from the elements' crystals and molecules, whose runs had their own cutoff and k-meshes, with no correction. The electrons' responses are plain r²SCAN's. The spectrum is of independent electrons on a finer mesh, with the empty bands raised by HSE06's shift. Tauc's line is fitted where α is 30,000 to 200,000 per cm, and no gap is given where it ends well below the cells' lowest transitions. The index is at 633 nm, from ε∞ in a finite field, with that spectrum's dispersion.", "check_against_measurements": {"summary": "Against measurements on dense films and bulk glasses of oxides and oxynitrides, this method's mean error, and its root-mean-square error in a change, were: density 1% low and 5% (45 cases); Young's modulus 18% low and 21% (29 cases); index 1% high and 3% (34 cases); dielectric constant κ 3% low and 37% (76 cases); Tauc gap 13% low and 23% (31 cases, and 1 with no value). Over amorphous materials of all sorts, they were 1% high and 2% for 50 bond lengths, and 1% high and 13% for 53 coordination numbers. No formation energy or thermal conductivity was compared.", "properties": {"density": {"bar": "met", "least_change_taken_as_resolved": "12%"}, "Young's modulus": {"bar": "missed, with an error in a change of 21% (23% among films), against a bar of 11% and 64% for predicting no change", "least_change_taken_as_resolved": "26%"}, "refractive index": {"bar": "missed, with an error in a change of 4.1% among films, against a bar of 3.5% and 19% for predicting no change", "least_change_taken_as_resolved": "7%"}, "dielectric constant κ": {"bar": "missed, with an error in a change of 37% (45% among films), against a bar of 15% and 90% for predicting no change", "least_change_taken_as_resolved": "57%"}, "Tauc gap": {"bar": "missed, with an error in a change of 23%, against a bar of 9% and 39% for predicting no change", "least_change_taken_as_resolved": "26%"}, "mean bond length": {"bar": "missed, with an error in a change of 2.7% among films, against a bar of 2% and 22% for predicting no change", "least_change_taken_as_resolved": "4%"}, "mean coordination number": {"bar": "missed, with an error in a change of 13% (15% among films), against a bar of 10% and 69% for predicting no change", "least_change_taken_as_resolved": "17%"}}}, "atoms_in_the_cell": {"B": 4, "O": 66, "Si": 25, "Ti": 5}, "density_g_per_cm3": 2.316, "youngs_modulus_gpa": 58.971, "mean_coordination": 3.971, "mean_bond_length_angstrom": 1.632, "formation_energy_ev_per_atom": -2.962, "static_dielectric_constant": 4.639, "refractive_index": 1.557, "tauc_gap_ev": 4.932, "bulk_modulus_gpa": 35.147, "shear_modulus_gpa": 24.161, "electronic_dielectric_constant": 2.378, "hse06_gap_between_levels_at_gamma_ev": 4.783, "failures": [], "structure_from_the_learned_potential": {"cubic_cell_side_angstrom": 11.359, "positions_angstrom": {"B": [[2.856, 7.562, 9.278], [6.992, 5.021, 0.667], [7.839, 8.321, 8.483], [1.305, 3.658, 4.229]], "O": [[2.093, 0.475, 1.493], [1.695, 8.161, 8.863], [0.067, 2.175, 6.519], [5.915, 5.235, 1.451], [7.346, 7.202, 7.86], [4.898, 1.545, 7.006], [0.142, 4.911, 1.465], [1.811, 10.045, 3.402], [10.904, 9.64, 9.344], [3.614, 8.089, 10.291], [10.958, 2.255, 9.155], [2.602, 9.349, 1.004], [10.487, 8.356, 7.066], [6.763, 7.283, 3.378], [4.256, 10.729, 2.65], [9.817, 9.371, 0.319], [2.438, 0.987, 6.364], [1.935, 9.229, 6.446], [2.557, 2.29, 11.079], [2.876, 6.022, 6.08], [10.775, 10.543, 2.47], [3.111, 1.076, 8.937], [4.292, 5.809, 3.873], [7.302, 0.398, 6.64], [6.973, 5.236, 10.682], [5.282, 5.626, 7.221], [0.632, 4.658, 9.979], [1.08, 3.009, 3.065], [3.974, 10.503, 7.481], [10.861, 9.497, 4.802], [6.534, 9.806, 3.845], [6.572, 0.501, 9.113], [2.58, 3.905, 4.614], [0.682, 0.315, 10.572], [0.389, 11.181, 7.489], [7.454, 9.559, 8.048], [9.844, 3.122, 2.519], [10.832, 4.406, 7.595], [0.211, 2.288, 0.76], [5.532, 0.655, 4.638], [9.228, 3.412, 5.734], [4.934, 2.85, 9.446], [11.033, 7.901, 2.239], [7.487, 5.385, 5.886], [9.121, 0.218, 8.682], [9.549, 5.662, 3.076], [8.149, 4.51, 1.161], [3.247, 6.397, 8.677], [4.382, 7.562, 1.494], [7.438, 2.675, 10.252], [0.231, 4.197, 4.942], [10.748, 6.935, 4.949], [6.683, 2.811, 5.743], [1.674, 6.154, 3.631], [9.442, 4.313, 9.88], [0.444, 0.45, 4.72], [4.161, 9.714, 4.987], [5.019, 1.13, 11.029], [8.629, 8.962, 2.576], [4.3, 8.023, 6.945], [7.625, 3.969, 3.683], [2.06, 6.74, 0.417], [8.49, 8.409, 5.138], [10.819, 7.204, 10.645], [8.671, 8.18, 9.56], [7.409, 4.518, 8.268]], "Si": [[8.777, 4.334, 2.631], [3.927, 6.474, 7.212], [7.607, 8.606, 3.768], [1.386, 1.29, 0.291], [10.073, 8.28, 5.496], [3.803, 1.886, 10.167], [10.823, 3.881, 9.143], [6.124, 1.788, 9.97], [11.327, 3.327, 1.936], [3.18, 7.938, 0.489], [7.836, 4.193, 9.78], [10.064, 9.186, 1.895], [10.056, 8.6, 10.279], [10.748, 3.592, 6.197], [6.884, 5.745, 7.347], [3.563, 9.351, 6.43], [7.65, 11.171, 8.122], [0.315, 10.469, 3.827], [5.127, 10.573, 4.016], [2.729, 10.494, 2.136], [0.848, 0.823, 6.231], [6.13, 1.329, 5.987], [7.755, 3.905, 5.288], [3.611, 0.712, 7.451], [2.857, 5.519, 4.544]], "Ti": [[5.342, 6.496, 2.592], [10.886, 0.428, 9.134], [11.21, 6.417, 3.298], [0.547, 5.918, 11.276], [0.623, 9.139, 7.764]]}}, "structure_relaxed_by_dft": {"cubic_cell_side_angstrom": 11.353, "positions_angstrom": {"B": [[2.844, 7.537, 9.281], [6.981, 5.061, 0.64], [7.838, 8.329, 8.475], [1.306, 3.637, 4.225]], "O": [[2.074, 0.485, 1.514], [1.691, 8.126, 8.829], [0.038, 2.17, 6.517], [5.883, 5.253, 1.408], [7.357, 7.202, 7.856], [4.901, 1.545, 7.003], [0.148, 4.906, 1.48], [1.812, 10.032, 3.417], [10.919, 9.63, 9.338], [3.589, 8.084, 10.297], [10.978, 2.254, 9.153], [2.571, 9.353, 1.007], [10.459, 8.345, 7.074], [6.777, 7.257, 3.338], [4.248, 10.723, 2.646], [9.82, 9.362, 0.317], [2.429, 1.012, 6.361], [1.912, 9.243, 6.416], [2.547, 2.294, 11.075], [2.88, 5.965, 6.095], [10.776, 10.542, 2.472], [3.104, 1.085, 8.928], [4.317, 5.784, 3.89], [7.311, 0.42, 6.632], [6.98, 5.26, 10.641], [5.291, 5.623, 7.245], [0.658, 4.647, 9.99], [1.049, 2.983, 3.068], [3.957, 10.499, 7.465], [10.854, 9.466, 4.796], [6.526, 9.778, 3.833], [6.58, 0.52, 9.107], [2.591, 3.876, 4.587], [0.694, 0.294, 10.572], [0.393, 11.174, 7.498], [7.451, 9.567, 8.03], [9.809, 3.131, 2.491], [10.839, 4.413, 7.601], [0.193, 2.285, 0.748], [5.526, 0.641, 4.64], [9.221, 3.449, 5.724], [4.926, 2.864, 9.45], [11.048, 7.899, 2.239], [7.473, 5.405, 5.87], [9.13, 0.216, 8.662], [9.565, 5.675, 3.085], [8.152, 4.598, 1.154], [3.248, 6.361, 8.701], [4.359, 7.582, 1.529], [7.429, 2.692, 10.265], [0.251, 4.193, 4.953], [10.766, 6.911, 4.961], [6.678, 2.82, 5.725], [1.698, 6.139, 3.638], [9.457, 4.304, 9.893], [0.428, 0.436, 4.737], [4.169, 9.686, 4.982], [5.01, 1.127, 11.022], [8.639, 8.955, 2.575], [4.249, 8.0, 6.954], [7.611, 3.997, 3.667], [2.05, 6.736, 0.437], [8.483, 8.379, 5.128], [10.816, 7.19, 10.625], [8.667, 8.203, 9.558], [7.448, 4.512, 8.243]], "Si": [[8.768, 4.369, 2.621], [3.918, 6.442, 7.232], [7.608, 8.585, 3.754], [1.38, 1.289, 0.295], [10.067, 8.252, 5.496], [3.796, 1.888, 10.162], [10.838, 3.879, 9.148], [6.118, 1.798, 9.971], [11.305, 3.32, 1.932], [3.163, 7.944, 0.501], [7.848, 4.197, 9.766], [10.073, 9.181, 1.894], [10.06, 8.596, 10.269], [10.741, 3.602, 6.199], [6.893, 5.748, 7.344], [3.544, 9.339, 6.418], [7.65, 11.176, 8.113], [0.312, 10.453, 3.837], [5.125, 10.555, 4.009], [2.716, 10.493, 2.144], [0.838, 0.827, 6.24], [6.13, 1.338, 5.975], [7.743, 3.924, 5.273], [3.606, 0.718, 7.442], [2.874, 5.489, 4.55]], "Ti": [[5.331, 6.486, 2.586], [10.887, 0.428, 9.139], [11.231, 6.417, 3.3], [0.542, 5.911, 11.282], [0.62, 9.118, 7.75]]}}, "run_times": ["melt and quench on the learned potential PET-MAD-S 1.6 (with VASP's single points, to correct its pressure), 6 runs (100 to 101 atoms): 5,429 to 6,992 s each on 4 vCPUs (AMD EPYC).", "r²SCAN+rVV10 relaxation in VASP, 6 runs (100 to 101 atoms): 434 to 1,017 s each on 16 vCPUs (AMD EPYC, Intel Xeon).", "r²SCAN response to a field in VASP, 4 runs (100 atoms): 1,118 to 1,840 s each on 16 vCPUs (AMD EPYC, Intel Xeon).", "r²SCAN response to a field in VASP (again, by damped steps, as the Born charges had missed their sum rule), 2 runs (100 atoms): 2,471 to 2,937 s each on 16 vCPUs (AMD EPYC).", "r²SCAN+rVV10 force constants in VASP, 4 runs (100 atoms): 482 to 1,078 s each on 16 vCPUs (AMD EPYC, Intel Xeon).", "r²SCAN+rVV10 elastic constants in VASP, 6 runs (100 to 101 atoms): 1,138 to 1,689 s each on 16 vCPUs (AMD EPYC, Intel Xeon).", "HSE06 levels in VASP, 4 runs (100 atoms): 153 to 273 s each on 16 vCPUs (AMD EPYC, Intel Xeon).", "r²SCAN optical spectrum in VASP, 4 runs (100 atoms): 602 to 825 s each on 16 vCPUs (AMD EPYC)."]}